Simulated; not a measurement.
{"material": "amorphous In₆₃W₂₀Zn₁₇ oxide", "family": "amorphous oxide semiconductors", "design": {"base": "In", "second": "Zn", "second_percent": 17, "third": "W", "third_percent": 20, "fourth": null, "fourth_percent": 0}, "nominal_atomic_percent": {"In": 23.2, "O": 63.17, "W": 7.37, "Zn": 6.26}, "method": "The learned potential PET-MAD-S 1.6 cooled 6 melts of about 102 atoms (starting temperature 2900 to 3500 K) at 64 to 78 K/ps, with its pressure corrected to DFT's, to 45% of their starting temperature, and then to 300 K in a few ps. r²SCAN+rVV10 then relaxed each glass's atoms and volume at 0 K. Springs kept the hot anions from pairing. So fast a quench leaves more disorder than a real glass has, and the composition may really crystallise or unmix. VASP then calculated the cells in r²SCAN+rVV10 at one k-point, without spin. A cell counts as relaxed if no force is over 0.15 eV/Å. A learned potential proposes how the ions follow a strain or a field, and directions in which it slides are pinned. That can leave one cell's modulus a fifth too high. The moduli are Voigt's averages, an upper bound. Neighbours are counted within 1.32 times the cation's usual distance to its three nearest anions, and their means are over the cations. The mean bond length averages each kind of bond's median. The formation energy is from the elements' crystals and molecules, whose runs had their own cutoff and k-meshes, with no correction. The electrons' responses are plain r²SCAN's. ε∞ is from our DFT code, by perturbation theory on a 3×3×3 mesh, with the cells as VASP had relaxed them. The ions' part of κ is VASP's, with Born charges from a finite field at one k-point. The spectrum is VASP's, of independent electrons on a 3×3×3 mesh, with the empty bands raised by HSE06's shift. Tauc's line is fitted where α is 30,000 to 200,000 per cm, and no gap is given where it ends well below the cells' lowest transitions. The index is at 633 nm, from our DFT code's ε∞, with that spectrum's dispersion.", "check_against_measurements": {"summary": "Against measurements on dense films and bulk glasses of oxides and oxynitrides, this method's mean error, and its root-mean-square error in a change, were: density 1% low and 5% (45 cases); Young's modulus 18% low and 21% (29 cases); index 1% high and 3% (34 cases); dielectric constant κ 3% low and 37% (76 cases); Tauc gap 13% low and 23% (31 cases, and 1 with no value). Over amorphous materials of all sorts, they were 1% high and 2% for 50 bond lengths, and 1% high and 13% for 53 coordination numbers. No formation energy or thermal conductivity was compared. Those cases had ε∞ from VASP's finite field at one k-point, so the index and κ with our DFT code's ε∞ haven't been compared with measurements.", "properties": {"density": {"bar": "met", "least_change_taken_as_resolved": "12%"}, "Young's modulus": {"bar": "missed, with an error in a change of 21% (23% among films), against a bar of 11% and 64% for predicting no change", "least_change_taken_as_resolved": "26%"}, "refractive index": {"bar": "missed, with an error in a change of 4.1% among films, against a bar of 3.5% and 19% for predicting no change", "least_change_taken_as_resolved": "7%"}, "dielectric constant κ": {"bar": "missed, with an error in a change of 37% (45% among films), against a bar of 15% and 90% for predicting no change", "least_change_taken_as_resolved": "57%"}, "mean bond length": {"bar": "missed, with an error in a change of 2.7% among films, against a bar of 2% and 22% for predicting no change", "least_change_taken_as_resolved": "4%"}, "mean coordination number": {"bar": "missed, with an error in a change of 13% (15% among films), against a bar of 10% and 69% for predicting no change", "least_change_taken_as_resolved": "17%"}}}, "density_g_per_cm3": {"mean": 6.875, "standard_error": 0.058, "cells": 5}, "youngs_modulus_gpa": {"mean": 97.032, "standard_error": 2.867, "cells": 5}, "refractive_index": {"mean": 2.155, "standard_error": 0.009, "cells": 4}, "static_dielectric_constant": {"mean": 18.253, "standard_error": 1.913, "cells": 4}, "tauc_gap_ev": {"mean": 3.159, "standard_error": 0.045, "cells": 4}, "mean_coordination": {"mean": 5.412, "standard_error": 0.033, "cells": 5}, "mean_bond_length_angstrom": {"mean": 2.084, "standard_error": 0.002, "cells": 5}, "formation_energy_ev_per_atom": {"mean": -1.9, "standard_error": 0.004, "cells": 5}, "reuss_lower_bound_on_youngs_modulus_gpa": 86.21, "neighbours": {"In": {"O": {"number": 5.763, "median_distance_angstrom": 2.165}}, "O": {"In": {"number": 2.112, "median_distance_angstrom": 2.165}, "W": {"number": 0.621, "median_distance_angstrom": 1.864}, "Zn": {"number": 0.41, "median_distance_angstrom": 1.998}}, "W": {"O": {"number": 5.263, "median_distance_angstrom": 1.864}}, "Zn": {"O": {"number": 4.258, "median_distance_angstrom": 1.998}}}, "spectrum": {"note": "Near and below the gap it includes the defect states that so fast a quench leaves.", "photon_energy_ev": [2.2, 2.7, 3.2, 3.7, 4.2, 4.7, 5.2, 5.7, 6.2], "epsilon_2": [0.0, 0.0, 0.061, 0.398, 0.916, 1.786, 2.886, 3.648, 3.93]}, "notes_on_the_results": {"remarks": ["Cell 5 gave no relaxation. The relaxation stalled.", "HSE06's highest filled and lowest empty levels at Γ, which may be a defect's, lie 3.09, 2.90, 2.92, 3.00 eV apart in the cells. It puts the six levels on each side of the gap 1.09 eV further apart, on average, than r²SCAN does.", "Tauc's line is fitted to the cells' mean r²SCAN spectrum of independent electrons, raised by that much, where α is 30,000 to 200,000 cm⁻¹. α first reaches 10,000 cm⁻¹ at 3.40 eV and 100,000 cm⁻¹ at 4.40 eV.", "The cells' own indices are 2.158, 2.141, 2.142, 2.180, and those cells' mean density is 6.924 g/cm³."]}, "run_times": ["r²SCAN response to a field in our DFT code, 4 runs (99 to 104 atoms): 30 to 36 s each on one H100."]}